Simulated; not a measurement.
{"formula": "Y2Rh3PtSi4", "space_group": "P-4m2", "property": "optical response and colour of a metal", "method": {"name": "r²SCAN", "program": "dft", "known_error": "In our tests on 21 metals, its reflectance near 633 nm missed the measured one by 4 percentage points in the median, but by 19 to 28 in copper, TiN and AuAl₂, and in an earlier test by 38 in VN."}, "notes": ["The spectrum is that of independent particles, without local fields or spin–orbit coupling. The free electrons' damping isn't calculated, but taken as 0.1 eV. The transitions between bands are smeared by 0.1 eV, and their lifetimes, which would smooth peaks and dips, are left out.", "A reflectance is a flat surface's at normal incidence, and the colour is that of its mirror reflection in daylight. They and ε are means over polarisations. The film is free-standing and has that mean ε, and the sunlight is AM1.5G. The sphere is far smaller than the wavelength, and a value for a range is a mean over photon energy.", "The lowest plasmon is taken as the first energy at which ε₁ rises through zero with an ε₂ under 2, or under 5 if that zero is sharp. The strongest peak of energy loss can lie far higher. Over 8 eV ε₁ often grazes zero, so the plasmon can be many eV wide, and another zero could have counted. Its energy hasn't been tested against measurement."], "values": {"unscreened_plasma_energy_of_free_electrons_eV": 4.16, "least_unscreened_plasma_energy_over_polarisations_eV": 2.66, "polarisation_of_plasmon_and_onset": "across c", "lowest_plasmon_eV": 18.32, "interband_onset_eV": null, "reflectance_percent": {"450 nm": 42, "550 nm": 48, "633 nm": 53, "650 nm": 54}, "permittivity_at_633_nm": {"ε1": -4.0, "ε2": 14}, "interband_ε2": {"0.5 eV": 73, "0.75 eV": 59, "1 eV": 38, "1.25 eV": 24, "1.5 eV": 17, "2 eV": 13, "3 eV": 8.9, "5 eV": 7.4}, "plasmonic_quality_−ε1/ε2_at_633_nm": 0.29, "colour_CIELAB": {"L*": 75, "a*": 3, "b*": 7, "C*": 7}, "sunlight_absorbed_by_an_opaque_piece_percent": 42, "daylight_through_a_10_nm_film_percent": 36, "width_of_hyperbolic_range_eV": 0.0, "absorption_of_a_small_sphere_in_water_um2_per_um3": {"400 to 700 nm": 22, "700 to 1350 nm": 6.4}, "mean_interband_ε2_from_800_to_2500_nm": 41}, "structure": {"cell": {"a": 4.075, "c": 9.943}, "sites": [["Y", "2g", 0, 0.5, 0.2583], ["Rh", "1a", 0, 0, 0], ["Rh", "2g", 0, 0.5, 0.6266], ["Pt", "1b", 0.5, 0.5, 0], ["Si", "1c", 0.5, 0.5, 0.5], ["Si", "1d", 0, 0, 0.5], ["Si", "2g", 0, 0.5, 0.8625]], "relaxed_in": "r²SCAN", "starting_structure": "a calculated one from the Alexandria database"}, "ground_state": {"method": "r²SCAN", "program": "dft", "energy_above_hull_meV_per_atom": 72, "magnetic_order": "none"}, "notes_on_the_results": {"notes": ["The free electrons' plasma energy is 4.16 eV (4.7 across c and 2.7 along c). The plasmon is given for light polarised across c, where the crystal conducts best. That polarisation's ε₁ first rises through zero at 2.27 eV, but with an ε₂ of 11 that is too damped to count as a plasmon. The lowest zero that is sharp, or has little loss, is the plasmon at 18.32 eV.", "Up to 8 eV, the mean ε₂ of the transitions between bands has a local peak of 74 at 0.5 eV. For light polarised across c, the ε₂ of the transitions between bands is already over 1 at 0.3 eV, the lowest energy that is looked at, so no onset is given. A clear window, in which it stays under 1 just above the plasmon, is looked for only where the plasmon lies under 5 eV.", "At 633 nm, by axis, ε is −1.7 + 12i across c and −8.5 + 17i along c. Depending on the polarisation, it reflects 49% across c and 63% along c, a contrast of 14 points.", "The absorption of a small sphere of it in water has no strong, clear peak between 0.5 and 5 eV, but rises to 50 μm² per μm³ by 5 eV. The sphere's plasmon needs ε₁ near −3.5 and a small ε₂.", "From 5.63 eV to 6.58 eV, ε₁ is negative for one polarisation and positive for another, and that is the widest of several such stretches. But to count as hyperbolic it has to be larger in size than ε₂ in both, and no such range is 0.05 eV wide. Within that stretch it comes nearest at 6.36 eV, where ε is 2.1 + 6.7i across c and −0.46 + 6.4i along c."]}, "run_times": {"this_property": ["r²SCAN single point with independent-particle optics (10 atoms, 384 k-points, 192-point k-mesh for the optics, 136 bands, k·p interpolation between the k-points): 79 s on 4 vCPUs (AMD EPYC)."]}}